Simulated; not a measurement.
{"series": "A molecule breaks one of a surface atom's bonds (the proton's relay: none; the surface: amorphous Si₃N₄ with 4.3 NH₂ and 4.3 NH per nm²; the site: 1; the bond: to *N (a back bond); the atom's end groups: F₂; the atom's bonds to the solid: 2; the earlier steps: 1 × HF)", "what_changes": "the etchant", "about": "These values are gathered from the members' own records, and the series may have further members that aren't given here. A pair of members is compared in the methods that have both. The methods disagree on it if two put it in opposite orders, each by more than any stated margin, and it's otherwise too close to tell if one is within that margin. Signs are counted likewise. A percentage is null where the mean size is within the margin. Agreement between methods doesn't show that they're right.", "quantities": [{"quantity": "the barrier from the lowest earlier minimum on the surface to the saddle, in eV", "methods_and_checks": ["Plane-wave PAW DFT on slabs in VASP 6.6.1, with no zero-point terms. A learned potential proposed the structures, r²SCAN+rVV10 converged them, and any other method is a single point on those. Where 17 saddles from the same search were set against experiments, mostly for small molecules on silicon and metals, r²SCAN+rVV10's energy from the gas was off by 0.38 eV on average (70% of their mean size), and too low in 16. Against seven measured activation energies of eliminations from silanes, halodisilanes and germanes in the gas, r²SCAN+rVV10 with zero-point terms was off by 0.18 eV on average (8%), and missed our mark on the changes between like reactions (0.28 eV off, or about 100% of their mean size). On those molecules ωB97M-V (7%) and CCSD(T) (5%) met our marks. The highest step of one atom's removal didn't predict the measured activation energies of eight whole etches of Si and SiO₂, and missed our mark. Three of those, all by halogens or their atoms, had a stage for which no path to a stable product was found, and the other five were off by 0.8 eV on average (about 80%). These checks, and any counts of repeated searches, are from calculations in our DFT code, another code. The quickest 26 of 28 steps that were searched afresh in both codes had the same sort of outcome, though in one a search found only a part of the path. Their r²SCAN+rVV10 barriers and other energies differed by a mean 0.018 eV (under 2%), and by at most 0.05 eV but for two reaction energies (0.13 and 0.28 eV), whose searches probably found different products. The other 2 weren't compared. RPBE has no dispersion term, so can put a state that dispersion binds, as it does a large adsorbed molecule, far too high. The methods' agreement is therefore also counted without it."], "members": [{"member": "HCl", "note": "Only a later part of the step has a saddle. In its adsorbed complex a proton is shared or has passed to a base."}, {"member": "HF", "note": "Its own record lists a doubt.", "r²SCAN+rVV10": 1.38, "HSE06-D3(BJ)": 1.44, "rev-vdW-DF2": 1.32, "RPBE": 1.36}, {"member": "H₂O", "note": "Its own record lists a doubt.", "r²SCAN+rVV10": 1.68, "HSE06-D3(BJ)": 1.77, "rev-vdW-DF2": 1.6, "RPBE": 1.7}], "agreement": {"margin": 0.03, "all methods but RPBE": {"on_each_member's_sign": {"agree": 2, "disagree": 0}, "on_each_pair's_order": {"agree": 1, "disagree": 0}}, "all methods": {"on_each_member's_sign": {"agree": 2, "disagree": 0}, "on_each_pair's_order": {"agree": 1, "disagree": 0}}, "HSE06-D3(BJ) against r²SCAN+rVV10": {"on_each_member's_sign": {"agree": 2, "disagree": 0}, "on_each_pair's_order": {"agree": 1, "disagree": 0}, "mean_difference": 0.075, "mean_absolute_difference_as_percent_of_the_mean_size": 4.9, "mean_absolute_difference_in_changes_between_members_as_percent_of_their_mean_size": 10.0}, "rev-vdW-DF2 against r²SCAN+rVV10": {"on_each_member's_sign": {"agree": 2, "disagree": 0}, "on_each_pair's_order": {"agree": 1, "disagree": 0}, "mean_difference": -0.07, "mean_absolute_difference_as_percent_of_the_mean_size": 4.6, "mean_absolute_difference_in_changes_between_members_as_percent_of_their_mean_size": 6.7}, "RPBE against r²SCAN+rVV10": {"on_each_member's_sign": {"agree": 2, "disagree": 0}, "on_each_pair's_order": {"agree": 1, "disagree": 0}, "mean_difference": 0.0, "mean_absolute_difference_as_percent_of_the_mean_size": 1.3, "mean_absolute_difference_in_changes_between_members_as_percent_of_their_mean_size": 13.3}}}, {"quantity": "the largest rise on the whole way from the reactants to the products, any desorption included, in eV", "methods_and_checks": ["Plane-wave PAW DFT on slabs in VASP 6.6.1, with no zero-point terms. A learned potential proposed the structures, r²SCAN+rVV10 converged them, and any other method is a single point on those. Where 17 saddles from the same search were set against experiments, mostly for small molecules on silicon and metals, r²SCAN+rVV10's energy from the gas was off by 0.38 eV on average (70% of their mean size), and too low in 16. Against seven measured activation energies of eliminations from silanes, halodisilanes and germanes in the gas, r²SCAN+rVV10 with zero-point terms was off by 0.18 eV on average (8%), and missed our mark on the changes between like reactions (0.28 eV off, or about 100% of their mean size). On those molecules ωB97M-V (7%) and CCSD(T) (5%) met our marks. The highest step of one atom's removal didn't predict the measured activation energies of eight whole etches of Si and SiO₂, and missed our mark. Three of those, all by halogens or their atoms, had a stage for which no path to a stable product was found, and the other five were off by 0.8 eV on average (about 80%). These checks, and any counts of repeated searches, are from calculations in our DFT code, another code. The quickest 26 of 28 steps that were searched afresh in both codes had the same sort of outcome, though in one a search found only a part of the path. Their r²SCAN+rVV10 barriers and other energies differed by a mean 0.018 eV (under 2%), and by at most 0.05 eV but for two reaction energies (0.13 and 0.28 eV), whose searches probably found different products. The other 2 weren't compared. RPBE has no dispersion term, so can put a state that dispersion binds, as it does a large adsorbed molecule, far too high. The methods' agreement is therefore also counted without it."], "members": [{"member": "HCl", "note": "Only a later part of the step has a saddle. In its adsorbed complex a proton is shared or has passed to a base."}, {"member": "HF", "note": "Its own record lists a doubt.", "r²SCAN+rVV10": 1.38, "HSE06-D3(BJ)": 1.44, "rev-vdW-DF2": 1.32, "RPBE": 1.36}, {"member": "H₂O", "note": "Its own record lists a doubt.", "r²SCAN+rVV10": 1.68, "HSE06-D3(BJ)": 1.77, "rev-vdW-DF2": 1.6, "RPBE": 1.7}], "agreement": {"margin": 0.03, "all methods but RPBE": {"on_each_member's_sign": {"agree": 2, "disagree": 0}, "on_each_pair's_order": {"agree": 1, "disagree": 0}}, "all methods": {"on_each_member's_sign": {"agree": 2, "disagree": 0}, "on_each_pair's_order": {"agree": 1, "disagree": 0}}, "HSE06-D3(BJ) against r²SCAN+rVV10": {"on_each_member's_sign": {"agree": 2, "disagree": 0}, "on_each_pair's_order": {"agree": 1, "disagree": 0}, "mean_difference": 0.075, "mean_absolute_difference_as_percent_of_the_mean_size": 4.9, "mean_absolute_difference_in_changes_between_members_as_percent_of_their_mean_size": 10.0}, "rev-vdW-DF2 against r²SCAN+rVV10": {"on_each_member's_sign": {"agree": 2, "disagree": 0}, "on_each_pair's_order": {"agree": 1, "disagree": 0}, "mean_difference": -0.07, "mean_absolute_difference_as_percent_of_the_mean_size": 4.6, "mean_absolute_difference_in_changes_between_members_as_percent_of_their_mean_size": 6.7}, "RPBE against r²SCAN+rVV10": {"on_each_member's_sign": {"agree": 2, "disagree": 0}, "on_each_pair's_order": {"agree": 1, "disagree": 0}, "mean_difference": 0.0, "mean_absolute_difference_as_percent_of_the_mean_size": 1.3, "mean_absolute_difference_in_changes_between_members_as_percent_of_their_mean_size": 13.3}}}, {"quantity": "the saddle's energy from the gas, in eV", "methods_and_checks": ["Plane-wave PAW DFT on slabs in VASP 6.6.1, with no zero-point terms. A learned potential proposed the structures, r²SCAN+rVV10 converged them, and any other method is a single point on those. Where 17 saddles from the same search were set against experiments, mostly for small molecules on silicon and metals, r²SCAN+rVV10's energy from the gas was off by 0.38 eV on average (70% of their mean size), and too low in 16. Against seven measured activation energies of eliminations from silanes, halodisilanes and germanes in the gas, r²SCAN+rVV10 with zero-point terms was off by 0.18 eV on average (8%), and missed our mark on the changes between like reactions (0.28 eV off, or about 100% of their mean size). On those molecules ωB97M-V (7%) and CCSD(T) (5%) met our marks. The highest step of one atom's removal didn't predict the measured activation energies of eight whole etches of Si and SiO₂, and missed our mark. Three of those, all by halogens or their atoms, had a stage for which no path to a stable product was found, and the other five were off by 0.8 eV on average (about 80%). These checks, and any counts of repeated searches, are from calculations in our DFT code, another code. The quickest 26 of 28 steps that were searched afresh in both codes had the same sort of outcome, though in one a search found only a part of the path. Their r²SCAN+rVV10 barriers and other energies differed by a mean 0.018 eV (under 2%), and by at most 0.05 eV but for two reaction energies (0.13 and 0.28 eV), whose searches probably found different products. The other 2 weren't compared. RPBE has no dispersion term, so can put a state that dispersion binds, as it does a large adsorbed molecule, far too high. The methods' agreement is therefore also counted without it."], "members": [{"member": "HCl", "note": "Only a later part of the step has a saddle. In its adsorbed complex a proton is shared or has passed to a base."}, {"member": "HF", "note": "Its own record lists a doubt.", "r²SCAN+rVV10": 0.55, "HSE06-D3(BJ)": 0.68, "rev-vdW-DF2": 0.56, "RPBE": 0.95}, {"member": "H₂O", "note": "Its own record lists a doubt.", "r²SCAN+rVV10": 1.0, "HSE06-D3(BJ)": 1.13, "rev-vdW-DF2": 1.0, "RPBE": 1.51}], "agreement": {"margin": 0.03, "all methods but RPBE": {"on_each_member's_sign": {"agree": 2, "disagree": 0}, "on_each_pair's_order": {"agree": 1, "disagree": 0}}, "all methods": {"on_each_member's_sign": {"agree": 2, "disagree": 0}, "on_each_pair's_order": {"agree": 1, "disagree": 0}}, "HSE06-D3(BJ) against r²SCAN+rVV10": {"on_each_member's_sign": {"agree": 2, "disagree": 0}, "on_each_pair's_order": {"agree": 1, "disagree": 0}, "mean_difference": 0.13, "mean_absolute_difference_as_percent_of_the_mean_size": 16.8, "mean_absolute_difference_in_changes_between_members_as_percent_of_their_mean_size": 0.0}, "rev-vdW-DF2 against r²SCAN+rVV10": {"on_each_member's_sign": {"agree": 2, "disagree": 0}, "on_each_pair's_order": {"agree": 1, "disagree": 0}, "mean_difference": 0.005, "mean_absolute_difference_as_percent_of_the_mean_size": 0.6, "mean_absolute_difference_in_changes_between_members_as_percent_of_their_mean_size": 2.2}, "RPBE against r²SCAN+rVV10": {"on_each_member's_sign": {"agree": 2, "disagree": 0}, "on_each_pair's_order": {"agree": 1, "disagree": 0}, "mean_difference": 0.455, "mean_absolute_difference_as_percent_of_the_mean_size": 58.7, "mean_absolute_difference_in_changes_between_members_as_percent_of_their_mean_size": 24.4}}}, {"quantity": "the adsorption energy, in eV", "methods_and_checks": ["Plane-wave PAW DFT on slabs in VASP 6.6.1, with no zero-point terms. A learned potential proposed the structures, r²SCAN+rVV10 converged them, and any other method is a single point on those. Where 17 saddles from the same search were set against experiments, mostly for small molecules on silicon and metals, r²SCAN+rVV10's energy from the gas was off by 0.38 eV on average (70% of their mean size), and too low in 16. Against seven measured activation energies of eliminations from silanes, halodisilanes and germanes in the gas, r²SCAN+rVV10 with zero-point terms was off by 0.18 eV on average (8%), and missed our mark on the changes between like reactions (0.28 eV off, or about 100% of their mean size). On those molecules ωB97M-V (7%) and CCSD(T) (5%) met our marks. The highest step of one atom's removal didn't predict the measured activation energies of eight whole etches of Si and SiO₂, and missed our mark. Three of those, all by halogens or their atoms, had a stage for which no path to a stable product was found, and the other five were off by 0.8 eV on average (about 80%). These checks, and any counts of repeated searches, are from calculations in our DFT code, another code. The quickest 26 of 28 steps that were searched afresh in both codes had the same sort of outcome, though in one a search found only a part of the path. Their r²SCAN+rVV10 barriers and other energies differed by a mean 0.018 eV (under 2%), and by at most 0.05 eV but for two reaction energies (0.13 and 0.28 eV), whose searches probably found different products. The other 2 weren't compared. RPBE has no dispersion term, so can put a state that dispersion binds, as it does a large adsorbed molecule, far too high. The methods' agreement is therefore also counted without it."], "members": [{"member": "HCl", "note": "Its own record lists a doubt. Its path starts with one bond already parted, for which no saddle was located. In its adsorbed complex a proton is shared or has passed to a base.", "r²SCAN+rVV10": -0.99, "HSE06-D3(BJ)": -1.01, "rev-vdW-DF2": -0.95, "RPBE": -0.39}, {"member": "HF", "note": "Its own record lists a doubt.", "r²SCAN+rVV10": -0.83, "HSE06-D3(BJ)": -0.76, "rev-vdW-DF2": -0.76, "RPBE": -0.4}, {"member": "H₂O", "note": "Its own record lists a doubt.", "r²SCAN+rVV10": -0.67, "HSE06-D3(BJ)": -0.64, "rev-vdW-DF2": -0.6, "RPBE": -0.19}], "agreement": {"margin": 0.03, "all methods but RPBE": {"on_each_member's_sign": {"agree": 3, "disagree": 0}, "on_each_pair's_order": {"agree": 3, "disagree": 0}}, "all methods": {"on_each_member's_sign": {"agree": 3, "disagree": 0}, "on_each_pair's_order": {"agree": 2, "disagree": 0, "too_close_to_tell": 1}}, "HSE06-D3(BJ) against r²SCAN+rVV10": {"on_each_member's_sign": {"agree": 3, "disagree": 0}, "on_each_pair's_order": {"agree": 3, "disagree": 0}, "mean_difference": 0.0267, "mean_absolute_difference_as_percent_of_the_mean_size": 4.8, "mean_absolute_difference_in_changes_between_members_as_percent_of_their_mean_size": 28.1}, "rev-vdW-DF2 against r²SCAN+rVV10": {"on_each_member's_sign": {"agree": 3, "disagree": 0}, "on_each_pair's_order": {"agree": 3, "disagree": 0}, "mean_difference": 0.06, "mean_absolute_difference_as_percent_of_the_mean_size": 7.2, "mean_absolute_difference_in_changes_between_members_as_percent_of_their_mean_size": 9.4}, "RPBE against r²SCAN+rVV10": {"on_each_member's_sign": {"agree": 3, "disagree": 0}, "on_each_pair's_order": {"agree": 2, "disagree": 0, "too_close_to_tell": 1}, "mean_difference": 0.503, "mean_absolute_difference_as_percent_of_the_mean_size": 60.6, "mean_absolute_difference_in_changes_between_members_as_percent_of_their_mean_size": 53.1}}}, {"quantity": "the reaction energy, in eV", "methods_and_checks": ["Plane-wave PAW DFT on slabs in VASP 6.6.1, with no zero-point terms. A learned potential proposed the structures, r²SCAN+rVV10 converged them, and any other method is a single point on those. Where 17 saddles from the same search were set against experiments, mostly for small molecules on silicon and metals, r²SCAN+rVV10's energy from the gas was off by 0.38 eV on average (70% of their mean size), and too low in 16. Against seven measured activation energies of eliminations from silanes, halodisilanes and germanes in the gas, r²SCAN+rVV10 with zero-point terms was off by 0.18 eV on average (8%), and missed our mark on the changes between like reactions (0.28 eV off, or about 100% of their mean size). On those molecules ωB97M-V (7%) and CCSD(T) (5%) met our marks. The highest step of one atom's removal didn't predict the measured activation energies of eight whole etches of Si and SiO₂, and missed our mark. Three of those, all by halogens or their atoms, had a stage for which no path to a stable product was found, and the other five were off by 0.8 eV on average (about 80%). These checks, and any counts of repeated searches, are from calculations in our DFT code, another code. The quickest 26 of 28 steps that were searched afresh in both codes had the same sort of outcome, though in one a search found only a part of the path. Their r²SCAN+rVV10 barriers and other energies differed by a mean 0.018 eV (under 2%), and by at most 0.05 eV but for two reaction energies (0.13 and 0.28 eV), whose searches probably found different products. The other 2 weren't compared. RPBE has no dispersion term, so can put a state that dispersion binds, as it does a large adsorbed molecule, far too high. The methods' agreement is therefore also counted without it."], "members": [{"member": "HCl", "note": "Its own record lists a doubt. In its adsorbed complex a proton is shared or has passed to a base. It's to the lowest product found, which is at another bond or site than the path. The path's own is -0.38 eV in r²SCAN+rVV10.", "r²SCAN+rVV10": -0.95, "HSE06-D3(BJ)": -0.97, "rev-vdW-DF2": -0.86, "RPBE": -0.69}, {"member": "HF", "note": "Its own record lists a doubt. It's to the lowest product found, which is at another bond or site than the path. The path's own is -1.07 eV in r²SCAN+rVV10.", "r²SCAN+rVV10": -1.49, "HSE06-D3(BJ)": -1.39, "rev-vdW-DF2": -1.33, "RPBE": -1.25}, {"member": "H₂O", "note": "Its own record lists a doubt. It's to the lowest product found, which is at another bond or site than the path. The path's own is -0.48 eV in r²SCAN+rVV10.", "r²SCAN+rVV10": -1.35, "HSE06-D3(BJ)": -1.28, "rev-vdW-DF2": -1.24, "RPBE": -1.03}], "agreement": {"margin": 0.03, "all methods but RPBE": {"on_each_member's_sign": {"agree": 3, "disagree": 0}, "on_each_pair's_order": {"agree": 3, "disagree": 0}}, "all methods": {"on_each_member's_sign": {"agree": 3, "disagree": 0}, "on_each_pair's_order": {"agree": 3, "disagree": 0}}, "HSE06-D3(BJ) against r²SCAN+rVV10": {"on_each_member's_sign": {"agree": 3, "disagree": 0}, "on_each_pair's_order": {"agree": 3, "disagree": 0}, "mean_difference": 0.05, "mean_absolute_difference_as_percent_of_the_mean_size": 5.0, "mean_absolute_difference_in_changes_between_members_as_percent_of_their_mean_size": 22.2}, "rev-vdW-DF2 against r²SCAN+rVV10": {"on_each_member's_sign": {"agree": 3, "disagree": 0}, "on_each_pair's_order": {"agree": 3, "disagree": 0}, "mean_difference": 0.12, "mean_absolute_difference_as_percent_of_the_mean_size": 9.5, "mean_absolute_difference_in_changes_between_members_as_percent_of_their_mean_size": 13.0}, "RPBE against r²SCAN+rVV10": {"on_each_member's_sign": {"agree": 3, "disagree": 0}, "on_each_pair's_order": {"agree": 3, "disagree": 0}, "mean_difference": 0.273, "mean_absolute_difference_as_percent_of_the_mean_size": 21.6, "mean_absolute_difference_in_changes_between_members_as_percent_of_their_mean_size": 14.8}}}]}